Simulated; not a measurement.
{"formula": "CsAuS", "space_group": "Cmcm", "property": "electronic permittivity and Born charges", "method": {"name": "HSE06 perturbation theory, with the ions held, on the structure from r²SCAN+rVV10", "program": "dft", "known_error": "In our tests of HSE06 on 19 crystals without moments, the electronic permittivity was typically 2% from the measured one, and at worst 35% too low."}, "notes": ["The indices and the reflectance, at normal incidence, hold well below the gap and above the vibrations, and the polarisability is by Clausius and Mossotti's relation. A single permittivity is a mean over directions, and the single index and the reflectance follow from the mean electronic permittivity. The principal indices are listed lowest first, and the birefringence is their spread.", "Tensors have x along a and y in the plane of a and b, and a Born tensor is that of the atom at its site's listed position, with a row for each direction of the field.", "The structure's stability wasn't tested in HSE06.", "The values leave out spin–orbit coupling.", "The remaining notes are on the crystal's structure and ground state.", "The gap in r²SCAN+rVV10 is typically 20 to 30% too narrow, by our tests.", "With spin–orbit coupling a gap in r²SCAN+rVV10 is usually too narrow, so it needn't be nearer the real one than the gap without."], "caution": "The crystal's structure or ground state is in some doubt; see the notes after the results.", "values": {"electronic_permittivity": 4.11, "refractive_index": 2.03, "principal_refractive_indices": [1.822, 2.001, 2.235], "birefringence": 0.413, "reflectance_below_the_gap": 0.115, "electronic_polarisability_Å3_per_formula_unit": 11.7, "electronic_permittivity_tensor": [[3.32, 0, 0], [0, 4.0, 0], [0, 0, 4.99]], "born_charges_e": [{"site": "Cs", "mean": 1.36, "tensor": [[1.48, 0, 0], [0, 1.39, 0], [0, 0, 1.21]]}, {"site": "Au", "mean": 0.11, "tensor": [[-0.5, 0, 0], [0, 0.17, -0.7], [0, -1.12, 0.68]]}, {"site": "S", "mean": -1.47, "tensor": [[-0.98, 0, 0], [0, -1.56, 0], [0, 0, -1.88]]}]}, "structure": {"cell": {"a": 6.92, "b": 8.431, "c": 6.633}, "sites": [["Cs", "4c", 0, 0.377, 0.25], ["Au", "4a", 0, 0, 0], ["S", "4c", 0, 0.8076, 0.25]], "relaxed_in": "r²SCAN+rVV10", "starting_structure": "a calculated one from the Materials Project"}, "ground_state": {"method": "r²SCAN+rVV10", "program": "dft", "energy_above_hull_meV_per_atom": 0, "magnetic_order": "none"}, "notes_on_the_results": {"notes": ["The remaining notes are on the crystal's structure and ground state.", "Learned potentials relaxed some other structures of this formula and put them higher, and DFT didn't calculate them, so one may still be lower."]}, "run_times": {"this_property": ["HSE06 single point (6 atoms, 32 k-points): 13 s on 16 vCPUs (AMD EPYC).", "HSE06 DFPT permittivity and Born charges with their ground state (6 atoms, 32 k-points, further k-points of its own for the field's response): 69 s on 16 vCPUs (Intel Xeon).", "Together these used 22 vCPU-minutes."]}}